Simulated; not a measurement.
{"formula": "CuZnF6", "space_group": "R-3", "property": "magnetic ground state among collinear orders", "method": {"name": "r²SCAN", "program": "dft", "known_error": "On oxides and halides that come out as metals without a U in our tests, it told rightly whether a magnet has a net moment or is an antiferromagnet in 25 of 44, and gave moments to 32 of 38 that have no magnetic order. Its competing phases and elements may have used one too. Put on one zero, their energies agreed within 0.13 meV per atom in nine of ten, but about one magnetic run in fifty ended in another state."}, "notes": ["The moments are spins alone, and a site's is that within a sphere whose radius is about 0.4 of its atom's shortest bond.", "The polarisation is averaged over about 0.1 eV.", "Without a U, r²SCAN can turn an insulating oxide or halide with moments into a metal.", "r²SCAN can give a metal moments that are too large, or that the real one lacks, and can choose the wrong order."], "caution": "Some of these results are doubtful; see the notes after them.", "values": {"magnetic_order": "ferromagnetic", "kind_of_order_is_decided_in_this_method": true, "net_moment_μB_per_formula_unit": 1.0, "magnetisation_T": 0.13, "site_moments_μB": {"Cu": 0.81, "Zn": -0.1, "F": 0.04}, "spin_polarisation_at_fermi_level_percent": 100, "whole_band_gap_of_the_insulating_spin_eV": 1.62, "list_of_orders": [{"order": "parallel spins", "energy_meV_per_magnetic_atom": 0}, {"order": "spins opposed in 1/3 of the Cu–Cu pairs at 4.95 Å and 1/6 at 5.22 Å", "energy_meV_per_magnetic_atom": 37}, {"order": "spins opposed in 2/3 of the Cu–Cu pairs at 4.95 Å and 2/3 at 5.22 Å", "energy_meV_per_magnetic_atom": 50}, {"order": "spins opposed in 2/3 of the Cu–Cu pairs at 4.95 Å and 1/3 at 5.22 Å", "energy_meV_per_magnetic_atom": 77}]}, "structure": {"cell": {"a": 4.955, "c": 13.111}, "sites": [["Cu", "3a", 0, 0, 0], ["Zn", "3b", 0, 0, 0.5], ["F", "18f", 0.0121, 0.3862, 0.7477]], "relaxed_in": "r²SCAN", "starting_structure": "a calculated one from the Alexandria database"}, "ground_state": {"method": "r²SCAN", "program": "dft", "energy_above_hull_meV_per_atom": 33}, "notes_on_the_results": {"notes": ["By their coarse meshes of k-points, the list's energies can be several meV off.", "This is the lowest state found from six collinear starts. The list's distances and energies, per Cu, are from rougher runs with fewer k-points, on the structure relaxed from parallel spins. With the two compared states relaxed and with the full k-points, the best other state of short period lies 38 meV per Cu higher. An order that turns over less often, as with two layers up and two down, lies closer to parallel spins, at +35 meV per Cu with the full k-points, but isn't counted as the best other state. The list leaves out further states, from +93 up.", "The Cu ions lie on a symmetry axis and, by a rough count from the net moment, may have their d level partly filled, and no run started from a Jahn–Teller distortion that alternates from ion to ion. So r²SCAN could have missed a gap that needs such a distortion, or an order of the orbitals or charges.", "It is a half-metal, with its gap in the minority spin."]}}